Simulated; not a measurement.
{"material": "NbN on AlGaSb₂(001)", "family": "semiconductors under one contact", "design": {"semiconductor": "AlGaSb2", "face": "(001)", "contact": "NbN"}, "name": "NbN on AlGaSb₂(001)", "semiconductor": "AlGaSb2", "semiconductor_face": "(001)", "contact": "NbN", "contact_structure": "rock salt", "contact_space_group": "Fm-3m", "spin": "none, so any magnetic order is left out", "terminating_element": null, "segregated_element": null, "method": "Periodic cells of alternating semiconductor and contact, each with two interfaces and its own orientation of the contact, which takes the strain. The learned potential PET-MAD chose each cell's endings and arrangement. Our DFT code then relaxed all but the semiconductor's middle in r²SCAN (with that build's own PAW datasets, at 510 eV). That build's own runs of the bulk crystals set its energies and levels against tables of the crystals' lattices, energies of formation and HSE06 band edges. Those tables and the comparison with measurements were made beforehand, with older builds of our DFT code. A barrier joins r²SCAN's Fermi level to the bulk's HSE06 band edges through the electrostatic potential in that middle, with spin–orbit coupling in the valence edge. It and the interface energy are means of the cell's two interfaces. The interface energy is against the bulk semiconductor and a bulk supercell of the strained contact that is free to distort, at the chemical potentials given, which are in the middle of any range that is left free, and against the pure element for any added atoms. That supercell has the area in which the cell was searched, and is at least 8 Å thick. The interface energy with no reservoir has each cell at the potentials that favour it least, of those that the two crystals allow with the difference between the two mixed elements held as given. A relaxation has settled once its forces are under 0.12 eV/Å and the next step promises under 0.03 eV, or once they are under 0.35 eV/Å and two steps have gained under 0.03 eV.", "check_against_measurements": {"summary": "The calculated electron barriers were compared with 84 published values, for cleanly laid metals and a few silicides on 16 semiconductors, and their difference between two semiconductors under one contact was 0.42 eV off (root mean square), or 0.38 eV without two partly finished cases. Diamond, SiC, GaN and ZnO were then set aside, as their barriers had been 0.6 to 1.2 eV off in separate checks of changing the contact, and on the other eleven it was 0.30 eV off, against 0.58 eV for predicting none, with barriers that were 0.16 eV too low on average, and nearly 0.4 eV on ZnS, ZnTe and CdTe. The difference between two contacts on one III–V crystal was worse than predicting none, and so was that between two nitrides or other such compounds on Si or Ge. On Ge, counting a later comparison, six of the seven contacts that were calculated under 0.35 eV measure 0.49 to 0.60. The ordered alloys, InAs, GaSb, AlSb, AlP, BP, BAs, BeTe, CdSe, the polar faces of CdS, compound contacts on any of these but Si and Ge, hole barriers, interface energies and the effect of changing the face are unchecked.", "properties": {"electron barrier": {"bar": "missed, with an error in a change of 0.42 eV, against a bar of 0.40 and 1.50 for predicting no change, once two partly finished cases are counted", "least_change_taken_as_resolved": "0.45 eV"}}, "failed": {"a barrier's change between two contacts on one III–V crystal": "an error in a change of 0.22 eV, against a bar of 0.40 and 0.17 for predicting no change", "a barrier's change between two nitrides or other such compounds on Si or Ge": "an error in a change of 0.36 eV, against a bar of 0.40 and 0.26 for predicting no change"}}, "notes": ["with one cell, the barrier is that of the arrangement found, and another search could give a different one", "every interface is clean and at 0 K; the search lets the outer 3 to 4 Å of each crystal mix, which for a reactive metal can take up most or all of the contact, as that may be only 11 Å thick", "the search is short and can miss the lowest arrangement, and the barriers have no image lowering or band bending", "the k-mesh is shifted to leave out the zone's centre, so states at a band's very edge aren't sampled; a negative barrier means that the Fermi level lies in the band, and its size is rough", "VASP supplied the band edges' small steps from the k-mesh to the true extrema, and the spin–orbit shift", "the two mixed elements' chemical potentials differ as the energies of formation of AlSb and GaSb do, or as nearly as the contact allows", "AlGaSb₂ is an ordered crystal, which stands for the alloy with equal parts", "a parent compound's calculated gap is 0.2 to 0.4 eV too narrow, so this crystal's is probably narrower than the real alloy's"], "caution": "Some of these results are doubtful; see the notes after them.", "electron_barrier_eV": 0.36, "hole_barrier_eV": 0.48, "hse06_band_gap_eV": 0.85, "interface_energy_J_per_m2": 0.99, "interface_energy_with_no_reservoir_J_per_m2": 1.09, "values_are": "means over the cells", "cells_without_a_result": 0, "barrier_standard_error_eV": 0.14, "barrier_standard_error_is": "from the 0.14 eV by which such a contact's cells usually scatter", "chemical_potentials_against_the_elements_eV": {"Al": -0.3, "Ga": -0.23, "Sb": -0.23, "Nb": -1.11, "N": -1.11}, "cells": [{"contact_face": "(100)", "contact_strains_percent": [-1.2, -1.2], "area_angstrom2": 38.0, "formula": "Al8Ga8N24Nb24Sb18", "electron_barrier_eV": 0.36, "hole_barrier_eV": 0.48, "interface_energy_J_per_m2": 0.99, "k_mesh": [4, 4, 1], "largest_force_eV_per_angstrom": 0.095, "relaxation_settled": true, "thickest_mixed_layer_angstrom": 0.0, "contact_atoms": 48, "contact_atoms_over_3.6_angstrom_from_the_semiconductors": 38, "structure_from_the_learned_potential": {"lattice_angstrom": [[4.358, 4.358, 0.0], [-4.358, 4.358, 0.0], [-2.189, -0.01, 41.551]], "species": ["N", "N", "N", "N", "Nb", "Nb", "Nb", "Nb", "Nb", "Nb", "N", "Nb", "Nb", "N", "N", "N", "Sb", "Sb", "Al", "Al", "Sb", "Sb", "Ga", "Ga", "Sb", "Sb", "Al", "Al", "Sb", "Sb", "Ga", "Ga", "Sb", "Sb", "Al", "Al", "Sb", "Sb", "Ga", "Ga", "Sb", "Sb", "Al", "Al", "Sb", "Sb", "Ga", "Ga", "Sb", "Sb", "N", "N", "N", "Nb", "Nb", "N", "Nb", "Nb", "Nb", "Nb", "Nb", "Nb", "N", "N", "N", "N", "Nb", "Nb", "Nb", "Nb", "N", "N", "N", "N", "Nb", "Nb", "Nb", "Nb", "N", "N", "N", "N"], "cartesian_positions_angstrom": [[2.062, 4.355, -17.504], [-2.285, 4.355, -17.482], [0.064, 2.181, -17.472], [0.064, 6.545, -17.474], [-0.124, 8.722, -17.297], [2.24, 2.183, -17.247], [-2.118, 2.172, -17.247], [-0.101, 4.363, -17.227], [-0.025, 2.206, -15.289], [-0.026, 6.5, -15.291], [0.002, -0.005, -15.183], [-2.194, 4.36, -15.202], [2.2, 4.359, -15.21], [2.158, 2.178, -15.067], [-2.203, 2.178, -15.069], [-0.007, 4.355, -14.993], [2.853, 4.366, -12.294], [-2.84, 4.368, -12.284], [-2.18, 2.183, -10.792], [-2.177, 6.548, -10.792], [0.001, 2.272, -9.235], [-0.001, 6.448, -9.235], [0.0, 0.001, -7.757], [-0.002, 4.359, -7.636], [2.179, 4.358, -6.152], [-2.179, 4.358, -6.152], [2.179, 2.179, -4.608], [2.179, 6.537, -4.608], [0.0, 6.537, -3.064], [0.0, 2.179, -3.064], [0.0, 0.0, -1.532], [0.0, 4.358, -1.532], [2.179, 4.358, 0.0], [-2.179, 4.358, 0.0], [2.179, 2.179, 1.544], [2.179, 6.537, 1.544], [0.0, 6.537, 3.088], [0.0, 2.179, 3.088], [0.0, 0.0, 4.62], [0.0, 4.358, 4.62], [2.179, 4.358, 6.152], [-2.179, 4.358, 6.152], [2.176, 2.178, 7.635], [2.176, 6.537, 7.749], [-0.093, 6.531, 9.238], [0.085, 2.174, 9.24], [-0.005, 8.709, 10.791], [-0.003, 4.352, 10.795], [2.177, 5.02, 12.277], [-2.184, 3.687, 12.278], [2.148, 2.174, 14.985], [4.341, 4.352, 15.057], [-0.017, 4.353, 15.058], [2.167, 4.371, 15.197], [-2.192, 4.336, 15.198], [2.144, 6.532, 15.165], [-0.011, 2.174, 15.281], [-0.062, 6.532, 15.28], [-2.136, 6.528, 17.219], [4.239, 4.35, 17.24], [-0.12, 4.346, 17.24], [-2.117, 2.167, 17.284], [0.053, 2.169, 17.466], [0.054, 6.526, 17.457], [-2.297, 4.348, 17.481], [2.06, 4.344, 17.475], [0.036, 6.532, 19.794], [2.076, 4.344, 19.781], [-2.282, 4.356, 19.789], [0.045, 2.174, 19.796], [2.221, 2.172, 19.495], [-0.105, 4.352, 19.507], [4.252, 4.351, 19.509], [2.218, 6.528, 19.534], [-0.11, 4.342, 21.755], [2.223, 2.167, 21.746], [2.222, 6.536, 21.754], [4.262, 4.343, 21.757], [-2.287, 4.349, 22.046], [0.042, 2.164, 22.03], [0.044, 6.523, 22.029], [2.075, 4.35, 22.005]]}, "structure_relaxed_in_r2scan": {"lattice_angstrom": [[4.358, 4.358, 0.0], [-4.358, 4.358, 0.0], [-2.175, -0.001, 41.55]], "species": ["N", "N", "N", "N", "Nb", "Nb", "Nb", "Nb", "Nb", "Nb", "N", "Nb", "Nb", "N", "N", "N", "Sb", "Sb", "Al", "Al", "Sb", "Sb", "Ga", "Ga", "Sb", "Sb", "Al", "Al", "Sb", "Sb", "Ga", "Ga", "Sb", "Sb", "Al", "Al", "Sb", "Sb", "Ga", "Ga", "Sb", "Sb", "Al", "Al", "Sb", "Sb", "Ga", "Ga", "Sb", "Sb", "N", "N", "N", "Nb", "Nb", "N", "Nb", "Nb", "Nb", "Nb", "Nb", "Nb", "N", "N", "N", "N", "Nb", "Nb", "Nb", "Nb", "N", "N", "N", "N", "Nb", "Nb", "Nb", "Nb", "N", "N", "N", "N"], "cartesian_positions_angstrom": [[2.171, 4.348, -17.473], [-2.169, 4.348, -17.465], [0.002, 2.174, -17.406], [0.002, 6.524, -17.426], [0.002, 8.689, -17.267], [2.179, 2.174, -17.198], [-2.175, 2.174, -17.199], [0.005, 4.36, -17.173], [0.002, 2.258, -15.231], [0.002, 6.462, -15.234], [0.001, 0.003, -15.149], [-2.184, 4.354, -15.121], [2.186, 4.353, -15.122], [2.182, 2.177, -14.973], [-2.178, 2.178, -14.973], [0.001, 4.36, -14.819], [2.87, 4.359, -12.219], [-2.859, 4.36, -12.214], [-2.178, 2.178, -10.745], [-2.176, 6.54, -10.744], [0.002, 2.272, -9.194], [0.002, 6.444, -9.192], [-0.0, 0.0, -7.736], [0.001, 4.358, -7.613], [2.179, 4.358, -6.152], [-2.179, 4.358, -6.152], [2.179, 2.179, -4.608], [2.179, 6.537, -4.608], [0.0, 6.537, -3.064], [0.0, 2.179, -3.064], [0.0, 0.0, -1.532], [0.0, 4.358, -1.532], [2.179, 4.358, 0.0], [-2.179, 4.358, 0.0], [2.179, 2.179, 1.544], [2.179, 6.537, 1.544], [0.0, 6.537, 3.088], [0.0, 2.179, 3.088], [0.0, 0.0, 4.62], [0.0, 4.358, 4.62], [2.179, 4.358, 6.152], [-2.179, 4.358, 6.152], [2.18, 2.179, 7.628], [2.18, 6.537, 7.743], [-0.084, 6.535, 9.218], [0.085, 2.178, 9.219], [0.002, 8.714, 10.766], [0.003, 4.356, 10.767], [2.183, 5.032, 12.217], [-2.177, 3.673, 12.225], [2.183, 2.171, 14.841], [4.364, 4.347, 14.965], [0.002, 4.346, 14.959], [2.181, 4.355, 15.111], [-2.174, 4.331, 15.116], [2.182, 6.514, 15.133], [0.076, 2.172, 15.23], [-0.07, 6.528, 15.23], [-2.176, 6.511, 17.165], [4.363, 4.345, 17.2], [0.004, 4.348, 17.199], [-2.173, 2.209, 17.255], [0.008, 2.168, 17.411], [0.002, 6.525, 17.412], [-2.175, 4.364, 17.521], [2.183, 4.34, 17.431], [-0.023, 6.569, 19.803], [2.188, 4.258, 19.771], [-2.169, 4.331, 19.754], [0.027, 2.215, 19.802], [2.181, 2.132, 19.451], [0.012, 4.382, 19.49], [4.364, 4.383, 19.497], [2.18, 6.475, 19.557], [-0.041, 4.306, 21.774], [2.19, 2.176, 21.738], [2.191, 6.629, 21.751], [4.401, 4.305, 21.771], [-2.176, 4.385, 22.16], [0.009, 2.132, 22.037], [0.007, 6.493, 22.039], [2.184, 4.393, 21.966]]}}], "notes_on_the_results": {"notes": ["in cell 1 the two interfaces together are rich in the semiconductor's anions, as the search could choose among a face's endings and add atoms; a real contact with fewer to draw on could have another barrier", "at this strain the contact's ideal crystal is unstable, and distorts in the cell as it does in the bulk; the interface energy is rough, since a thin film needn't distort just as that bulk does, and each 0.03 eV an atom between them is worth about 0.3 J/m², or 31% of the interface energy", "the search could add or remove atoms at the chemical potentials given, as if from a reservoir, and the interface energy includes what that gained; had the two crystals been their only source, with pure elements left over or the alloy's proportions shifted, the same cells would give 1.09 J/m², or less if those elements reacted in turn", "along (001) this ordered alloy is a stack of pure planes, and the search tried only three of each face's four endings, so which parent compound's layer meets the contact, and a surplus of up to a plane, may come from that limit or from only a slight preference"]}, "run_times": ["structure search with the learned potential PET-MAD (82 atoms): 381 s on 16 vCPUs (Intel Xeon).", "r²SCAN relaxation of a contact's cell in our DFT code (82 atoms): 145 s on 16 vCPUs (AMD EPYC).", "r²SCAN single point of a contact's cell in our DFT code (82 atoms): 201 s on 16 vCPUs (Intel Xeon).", "r²SCAN single point of the bulk semiconductor in our DFT code (4 atoms): 5 s on 16 vCPUs (AMD EPYC).", "r²SCAN single points of the bulk references in our DFT code, 3 runs (1 to 4 atoms): 3 to 16 s each on 8 vCPUs (AMD EPYC, Intel Xeon).", "r²SCAN single points of the bulk references in our DFT code, 4 runs (1 to 4 atoms): 4 to 8 s each on 16 vCPUs (AMD EPYC, Intel Xeon).", "relaxation of the strained bulk contact with the learned potential PET-MAD (2 atoms): 17 s on 4 vCPUs (AMD EPYC).", "relaxations of a shaken bulk supercell with the learned potential PET-MAD (32 atoms): 30 s on 16 vCPUs (AMD EPYC).", "r²SCAN relaxation of a bulk supercell of the contact in our DFT code (32 atoms): 33 s on 16 vCPUs (AMD EPYC).", "r²SCAN single point of a bulk supercell of the contact in our DFT code, 2 runs (32 atoms): 22 to 40 s each on 16 vCPUs (Intel Xeon)."]}